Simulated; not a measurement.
{"formula": "Y2CuAu3", "space_group": "P4mm", "property": "plasma frequency and Fermi velocity", "method": {"name": "r²SCAN", "program": "The DFT code and BoltzTraP2 26.3.1", "known_error": "In our tests on 28 metals, its plasma frequencies missed the measured ones by 13% in the median and were mostly too high, most of all in the magnets Fe and FeSn, at 1.7 and 2.6 times the measured."}, "notes": ["BoltzTraP2 interpolated the bands from 400 irreducible k-points. The sums over the Fermi surface are at 300 K, without spin–orbit coupling. The plasma frequency is Drude's, unscreened. All electrons are taken to have one mean free path λ, which isn't calculated. Correlations that make electrons heavier are left out."], "structure": {"cell": {"a": 3.684, "c": 8.908}, "sites": [["Y", "1a", 0, 0, 0], ["Y", "1b", 0.5, 0.5, 0.4967], ["Cu", "1a", 0, 0, 0.3265], ["Au", "1a", 0, 0, 0.6529], ["Au", "1b", 0.5, 0.5, 0.1747], ["Au", "1b", 0.5, 0.5, 0.8341]], "relaxed_in": "r²SCAN", "starting_structure": "a calculated one from the Open Quantum Materials Database"}, "values": {"plasma_frequency_eV": 4.52, "rms_fermi_velocity_1e5_m_per_s": 6.59, "resistivity_times_mean_free_path_1e-16_ohm_m2": 16.7, "lowest_plasma_frequency_eV": 4.35, "highest_plasma_frequency_eV": 4.61, "resistivity_times_mean_free_path_along_best_axis_1e-16_ohm_m2": 16.4, "resistivity_times_mean_free_path_along_worst_axis_1e-16_ohm_m2": 17.2}, "ground_state": {"method": "r²SCAN", "program": "dft", "energy_above_hull_meV_per_atom": 55, "magnetic_order": "none"}, "notes_on_the_results": {"notes": ["The plasma frequency is 4.61 eV in the ab plane and 4.35 along c, with a root mean square of 4.52. On their own k-mesh, these sums have 0.36 states per eV and atom at the Fermi level.", "The resistivity times λ is 16.4 × 10⁻¹⁶ Ω m² in the ab plane and 17.2 along c, with a harmonic mean of 16.7."]}, "run_times": {"this_property": ["r²SCAN single point with band energies, 2 runs (6 atoms, 384 k-points): 19 s (bands at 72 k-points) and 24 s (bands at 165 k-points) on 4 vCPUs (AMD EPYC).", "r²SCAN single point with band energies, 3 runs (6 atoms, 384 k-points): from 13 s (bands at 400 k-points) to 17 s (bands at 320 k-points) on 16 vCPUs (AMD EPYC), summing to 44 s.", "BoltzTraP2, band interpolation and Boltzmann transport, 3 runs (6 atoms, 4 bands): from 6 s (72 irreducible k-points) to 8 s (400 irreducible k-points) on 4 vCPUs (Intel Xeon), summing to 21 s.", "Together these used 16 vCPU-minutes."]}}